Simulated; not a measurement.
{"formula": "NiTa2O6", "space_group": "P4_2/mnm", "property": "infrared spectrum", "method": {"name": "PBEsol+U (U = 6.2 eV on Ni), from the harmonic vibrations at Γ and the Born charges", "program": "dft", "known_error": "In our tests of r²SCAN on 200 measured infrared and Raman lines of 41 crystals, half of the frequencies were within 1.6% and nine in ten within 7%, soft ones worst, but no intensity was compared with a measurement; none of those tests was in PBEsol+U."}, "notes": ["By symmetry, the optical modes are 4A1g + 2B1g + 4B2g + 6Eg, seen in Raman spectra alone; 4A2u + 8Eu, seen in infrared spectra alone; and A1u + 2A2g + 5B1u + B2u, seen in neither.", "The magnetic order has less symmetry than the atoms, and the modes are averaged over its domains, so any splitting that it causes is left out.", "The lines are at their harmonic, transverse frequencies. Stability away from Γ wasn't calculated. Only some are described one by one, mostly the strongest. Intensities are areas, averaged over directions and for a mole of the formula as it's written. A relative one has the largest as 100, and is null where symmetry forbids the line. Brackets give the direction of the field that is absorbed. Only the main shares of the kinetic energy are given. A line with no motion named may still stretch bonds.", "The values leave out spin–orbit coupling.", "The remaining notes are on the crystal's structure and ground state.", "In our tests on oxides of divalent Mn or Ni, the gap in r²SCAN with a U was mostly too narrow, by up to 1.8 eV.", "r²SCAN+U can choose the wrong magnetic order, or give one to a crystal that really has none."], "structure": {"cell": {"a": 4.73, "c": 9.114}, "sites": [["Ni", "2a", 0, 0, 0], ["Ta", "4e", 0, 0, 0.3314], ["O", "4f", 0.31, 0.31, 0], ["O", "8j", 0.2971, 0.2971, 0.3255]], "relaxed_in": "r²SCAN+U (U = 2.4 eV on Ni)", "starting_structure": "a measured one from the Crystallography Open Database"}, "values": {"infrared_active_lines": 12, "strongest_line_cm-1": 278, "its_intensity_km_per_mol": 3938, "total_intensity_km_per_mol": 13639, "highest_polar_longitudinal_frequency_cm-1": 860, "lines": [{"frequency_cm-1": 32, "symmetry": "Eg", "relative_intensity": null, "raman_active": true, "kinetic_energy": "Ta 99%"}, {"frequency_cm-1": 192, "symmetry": "Eu (⊥ c)", "relative_intensity": 16, "raman_active": false, "kinetic_energy": "Ni 61%, Ta 25%"}, {"frequency_cm-1": 235, "symmetry": "Eu (⊥ c)", "relative_intensity": 56, "raman_active": false, "kinetic_energy": "Ni 39%, O 35%, Ta 26%"}, {"frequency_cm-1": 239, "symmetry": "Eu (⊥ c)", "relative_intensity": 23, "raman_active": false, "kinetic_energy": "O 42%, Ni 36%, Ta 22%"}, {"frequency_cm-1": 244, "symmetry": "A2u (∥ c)", "relative_intensity": 10, "raman_active": false, "kinetic_energy": "Ni 69%, Ta 23%"}, {"frequency_cm-1": 278, "symmetry": "A2u (∥ c)", "relative_intensity": 100, "raman_active": false, "kinetic_energy": "O 73%, Ni 20%", "motion": "stretches Ta–O and Ni–O"}, {"frequency_cm-1": 427, "symmetry": "Eu (⊥ c)", "relative_intensity": 8, "raman_active": false, "kinetic_energy": "O 93%", "motion": "stretches Ni–O"}, {"frequency_cm-1": 503, "symmetry": "Eu (⊥ c)", "relative_intensity": 78, "raman_active": false, "kinetic_energy": "O 92%", "motion": "stretches Ta–O"}, {"frequency_cm-1": 571, "symmetry": "Eu (⊥ c)", "relative_intensity": 46, "raman_active": false, "kinetic_energy": "O 100%", "motion": "stretches Ta–O"}, {"frequency_cm-1": 871, "symmetry": "B2g", "relative_intensity": null, "raman_active": true, "kinetic_energy": "O 99%", "motion": "stretches Ta–O"}], "all_absorbing_lines_cm-1": [134, 192, 235, 239, 244, 278, 303, 427, 503, 537, 571, 849], "their_relative_intensities": [0, 16, 56, 23, 10, 100, 0, 8, 78, 8, 46, 2]}, "ground_state": {"method": "r²SCAN+U", "program": "dft", "energy_above_hull_meV_per_atom": 0, "magnetic_order": "antiferromagnetic"}, "notes_on_the_results": {"notes": ["Perturbation theory here doesn't take r²SCAN+U with spin, so the crystal was relaxed again in PBEsol+U, with a U of 6.2 eV on Ni. These results are for that crystal, and the structure that is given is the one from which it began. The new cell is 0.2% smaller, and its gap on the k-mesh is 2.94 eV.", "The Born charges, as means over directions and each element's atoms, are 2.33 for Ni, 7.35 for Ta and −2.84 for O."]}, "run_times": {"this_property": ["PBEsol+U single point (36 atoms, 24 k-points, spin-polarised): 49 s on 4 vCPUs (AMD EPYC).", "PBEsol+U single point (36 atoms, 90 k-points, spin-polarised): 35 s on 16 vCPUs (AMD EPYC).", "PBEsol+U relaxation (36 atoms, 24 k-points, spin-polarised, 6 steps): 95 s on 16 vCPUs (Intel Xeon).", "PBEsol+U single point with band energies, 2 runs (36 atoms, 90 k-points, spin-polarised): 51 s (bands at 15 k-points) and 3.4 min (bands at 55 k-points) on 16 vCPUs (AMD EPYC).", "PBEsol+U DFPT Γ-point phonons, permittivity and Born charges with their ground state (36 atoms, 24 k-points, 96-point k-mesh for the field's response in a reduced basis, spin-polarised): 44 min on 16 vCPUs (AMD EPYC).", "Together these used 13 vCPU-hours."]}}